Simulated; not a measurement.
{"formula": "Zn2SnSiN4", "space_group": "I-4", "property": "band gap under pressure", "method": {"name": "r²SCAN, from cells of slightly less and more volume with the shape and atoms relaxed, at 0 K", "program": "dft", "known_error": "In our tests of r²SCAN on nine mostly stiff crystals without moments, the gap's dE/d ln V was on average 1.0 eV from the measured one and its dE/dP 7 meV per GPa, though a soft crystal's error per GPa can be many times that."}, "notes": ["The slopes leave out spin–orbit coupling, which can change them.", "The remaining notes are on the crystal's structure and ground state.", "The gap in r²SCAN is typically 20 to 30% too narrow, by our tests."], "structure": {"cell": {"a": 4.589, "c": 8.936}, "sites": [["Zn", "2a", 0, 0, 0], ["Zn", "2c", 0, 0.5, 0.25], ["Sn", "2b", 0, 0, 0.5], ["Si", "2d", 0, 0.5, 0.75], ["N", "8g", 0.2197, 0.2762, 0.8626]], "relaxed_in": "r²SCAN", "starting_structure": "a calculated one from the Open Quantum Materials Database"}, "values": {"gap_slope_with_pressure_meV_per_GPa": 27.5, "gap_slope_with_log_volume_eV": -4.96, "least_direct_gap_slope_with_log_volume_eV": -4.36, "hydrostatic_bulk_modulus_GPa": 180}, "ground_state": {"method": "r²SCAN", "program": "dft", "energy_above_hull_meV_per_atom": 26, "band_gap_eV": 1.84, "band_gap_with_spin_orbit_eV": 1.83, "magnetic_order": "none"}, "notes_on_the_results": {"notes": ["With 2% less and more volume (steps of 0.02 in ln V), and the shape and atoms relaxed, the pressure changes by +3.77 and −3.45 GPa, which is a bulk modulus of 180 GPa. Each 1% of volume changes a by 0.35% and c by 0.30%.", "The r²SCAN gap changes by +98 meV when squeezed and by −100 meV when stretched, so dE/d ln V is −4.96 eV and dE/dP is 27.5 meV per GPa.", "The least direct gap changes by +86 meV when squeezed and by −88 meV when stretched, so its dE/d ln V is −4.36 eV and its dE/dP is 24.2 meV per GPa."]}, "run_times": {"this_property": ["r²SCAN relaxation in a fixed cell, 5 runs (8 atoms, 432 k-points): from 6 s to 9 s (both of those: 1 step) on 16 vCPUs (AMD EPYC), summing to 36 s.", "r²SCAN single point with band energies, 3 runs (8 atoms, 5×5×5 k-mesh, bands at 50 k-points): 9 to 11 s each on 4 vCPUs (AMD EPYC), summing to 31 s.", "Together these used 12 vCPU-minutes."]}}